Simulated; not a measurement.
{"formula": "SrCaCoF7", "space_group": "Pnma", "property": "electric field gradients and quadrupole couplings", "method": {"name": "r²SCAN+U (U = 2.3 eV on Co)", "program": "dft", "known_error": "In our tests on 74 crystals, none a known magnet or with a U, 83 quadrupole couplings lay typically 10% from the measured ones, but small ones can be far off, and in four salts with nearly degenerate d orbitals Fe's Mössbauer splittings were mostly 1.6 to 3 times too large."}, "notes": ["The gradients are for atoms at rest. Vzz is the tensor's principal value of largest size. A coupling is the size of eQVzz/h, for the isotope's tabulated quadrupole moment Q (Stone, IAEA, INDC(NDS)-0833, 2021). A site's number counts its element's sites in the structure's order.", "The gradients are those of the magnetic state, whose order, uneven filling of the orbitals or slight distortion can give a site a gradient or an asymmetry that the structure's symmetry forbids. Where it makes a site's atoms differ, the largest is given. An NQR line leaves out the hyperfine field of that order, which would split it.", "The remaining notes are on the crystal's structure and ground state.", "In our tests on five chlorides and bromides, the gap in r²SCAN with a U was up to 1.5 eV too narrow. We have tested no fluoride, whose gap may be several eV too narrow.", "r²SCAN+U can choose the wrong magnetic order, or give one to a crystal that really has none."], "caution": "The crystal's structure or ground state is in some doubt; see the notes after the results.", "structure": {"cell": {"a": 7.923, "b": 7.282, "c": 9.875}, "sites": [["Sr", "4c", 0.1931, 0.25, 0.1099], ["Ca", "4c", 0.3789, 0.25, 0.7552], ["Co", "4c", 0.1795, 0.25, 0.4448], ["F", "4c", 0.1242, 0.25, 0.8625], ["F", "4c", 0.384, 0.25, 0.3566], ["F", "4c", 0.4638, 0.25, 0.9796], ["F", "8d", 0.1082, 0.0627, 0.3147], ["F", "8d", 0.2401, 0.5758, 0.0791]], "relaxed_in": "r²SCAN+U (U = 2.3 eV on Co)", "starting_structure": "a guess, made by putting other elements into another crystal's structure, and relaxing or resizing it with learned potentials"}, "values": {"sites": {"Sr": {"Vzz_1e21_V_per_m2": 7.48, "asymmetry": 0.04, "isotope": "87Sr", "quadrupole_coupling_size_MHz": 55.1, "highest_NQR_line_MHz": 9.19}, "Ca": {"Vzz_1e21_V_per_m2": -1.68, "asymmetry": 0.32, "isotope": "43Ca", "quadrupole_coupling_size_MHz": 1.66, "highest_NQR_line_MHz": 0.352}, "Co": {"Vzz_1e21_V_per_m2": 19.8, "asymmetry": 0.04, "Vzz_axis": "towards a neighbouring F", "isotope": "59Co", "quadrupole_coupling_size_MHz": 201, "highest_NQR_line_MHz": 43.1}, "F1": {"Vzz_1e21_V_per_m2": -2.09, "asymmetry": 0.33}, "F2": {"Vzz_1e21_V_per_m2": 7.93, "asymmetry": 0.36}, "F3": {"Vzz_1e21_V_per_m2": 7.89, "asymmetry": 0.46}, "F4": {"Vzz_1e21_V_per_m2": 8.11, "asymmetry": 0.17}, "F5": {"Vzz_1e21_V_per_m2": 6.55, "asymmetry": 0.05}}}, "ground_state": {"method": "r²SCAN+U", "program": "dft", "energy_above_hull_meV_per_atom": 5, "magnetic_order": "antiferromagnetic"}, "notes_on_the_results": {"notes": ["Among the atoms of Co, Vzz lies along 2 different directions.", "By Löwdin's projections, Co's d orbitals hold 6.69 electrons, and dxy + dx²−y² − (dxz + dyz)/2 − dz² is +0.78, with z along the axis of Vzz. These counts move charge from anions to cations, so they compare only between sites with like neighbours, and to about 0.03 electron. A positive imbalance makes Vzz more positive, but uneven p orbitals, which aren't counted, often outweigh it.", "The remaining notes are on the crystal's structure and ground state.", "The electrons with a U may settle in several states, and this is the lowest that a search found in this cell."]}, "run_times": {"this_property": ["r²SCAN+U single point with electric field gradients (40 atoms, 72 k-points, spin-polarised): 2.5 min on 16 vCPUs (AMD EPYC).", "r²SCAN+U single point (40 atoms, 72 k-points, spin-polarised): 3.2 min on 16 vCPUs (AMD EPYC).", "Together these used 92 vCPU-minutes."]}}